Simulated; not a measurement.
{"formula": "K3Sm3ThSe8", "space_group": "R-3m", "property": "band gap", "method": {"name": "HSE06, without phonons or spin–orbit coupling, but for the values that name the coupling", "program": "our DFT code", "known_error": "In our tests on six semiconductors with 4f electrons in the core, HSE06's gap was narrower than the measured one, mostly an edge of absorption, by 0.35 eV on average and by up to 0.6."}, "notes": ["Real 4f levels can lie within the gap, and absorb light below it.", "The remaining notes are on the crystal's structure and ground state.", "Sm is calculated as trivalent, with its 4f electrons held in the core, so their moment and levels are left out. Its PAW file is pslibrary's, regenerated with an added f projector that was set by agreement with VASP.", "Sm's empty 4f level may really lie below the conduction band, and narrow the gap.", "The ground state's values with spin–orbit coupling are our DFT code's without it, plus the changes that VASP finds in r²SCAN, since our DFT code can't add it with our PAW files that hold 4f electrons in the core."], "caution": "The crystal's structure or ground state is in some doubt; see the notes after the results.", "structure": {"cell": {"a": 8.495, "c": 22.881}, "sites": [["K", "9d", 0.5, 0, 0.5], ["Sm", "9e", 0.5, 0, 0], ["Th", "3a", 0, 0, 0], ["Se", "6c", 0, 0, 0.2632], ["Se", "18h", 0.1662, 0.8338, 0.0696]], "relaxed_in": "r²SCAN+rVV10", "starting_structure": "a calculated one from the Alexandria database"}, "values": {"band_gap_eV": 2.74, "gap_type": "direct", "valence_top_at": "Γ", "conduction_bottom_at": "Γ", "least_direct_gap_eV": 2.74, "band_gap_with_spin_orbit_eV": 2.59, "least_direct_gap_with_spin_orbit_eV": 2.59}, "ground_state": {"method": "r²SCAN+rVV10", "program": "our DFT code", "energy_above_hull_meV_per_atom": 24, "band_gap_eV": 2.31, "band_gap_with_spin_orbit_eV": 2.15, "magnetic_order_without_4f_moments": "none"}, "notes_on_the_results": {"notes": ["The gap with spin–orbit coupling is HSE06's, less the 0.15 eV that the coupling takes from the gap in VASP's r²SCAN on this structure. That is only an estimate, and may be too wide, since VASP's band edges weren't searched for. The least direct gap with it is estimated in the same way. The coupling can't be added in our DFT code, since our PAW files with 4f electrons in the core are only scalar-relativistic.", "The remaining notes are on the crystal's structure and ground state.", "The ground state's band edges weren't searched for again with spin–orbit coupling, so its gap with that may be too wide."]}, "run_times": {"this_property": ["Our DFT code, HSE06 single point with band energies (15 atoms, 25 k-points, bands at 3 k-points): 2.9 min on 16 vCPUs (Intel Xeon)."]}}